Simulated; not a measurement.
{"formula": "Mg8Mn", "space_group": "I4/mmm", "property": "magnetic moments under pressure", "method": {"name": "r²SCAN, from cells of slightly less and more volume with the shape and atoms relaxed, at 0 K", "program": "dft", "known_error": "In our tests of r²SCAN on three strongly magnetic metals, the net moment's fall with pressure was within 12% of the measured one in two of them, but three times too small in YFe₂, and in 29 crystals whose d ln m/d ln V was 1 or more, another meta-GGA found no magnetic order in half, and typically differed by a factor of two in the rest."}, "notes": ["The remaining notes are on the crystal's structure and ground state.", "r²SCAN can give a metal moments that are too large, or that the real one lacks, and can choose the wrong order."], "values": {"log_moment_slope_with_log_volume": 0.28, "hydrostatic_bulk_modulus_GPa": 40.3}, "structure": {"cell": {"a": 9.333, "c": 4.473}, "sites": [["Mg", "8h", 0.3378, 0.3378, 0], ["Mg", "8i", 0.3284, 0, 0], ["Mn", "2a", 0, 0, 0]], "relaxed_in": "r²SCAN", "starting_structure": "a calculated one from the Alexandria database"}, "ground_state": {"method": "r²SCAN", "program": "dft", "energy_above_hull_meV_per_atom": 53, "magnetic_order": "ferromagnetic"}, "notes_on_the_results": {"notes": ["With 2% less and more volume (steps of 0.02 in ln V), and the shape and atoms relaxed, in the same magnetic order, the pressure changes by +0.84 and −0.78 GPa, which is a bulk modulus of 40.3 GPa. Each 1% of volume changes a by 0.41% and c by 0.18%.", "The integral of the spin density's size, which is 0.59 μB per atom, changes by −0.57% when squeezed and by +0.54% when stretched, so d ln m/d ln V is 0.28. The net moment changes by −0.045 and +0.043 μB per formula unit."]}, "run_times": {"this_property": ["r²SCAN relaxation in a fixed cell, 7 runs (9 atoms, 648 k-points, spin-polarised): from 13 s (1 step) to 48 s (3 steps) on 16 vCPUs (Intel Xeon), summing to 3.1 min."]}}